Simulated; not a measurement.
{"formula": "Ba3P4O13", "space_group": "P-1", "property": "relaxed structure and formation energy", "method": {"name": "r²SCAN", "program": "dft", "known_error": "On oxides and halides in our tests, it missed measured formation enthalpies by 0.07 eV per atom and volumes by 1% on average. Its competing phases and elements may have used any of our builds. Put on one zero, their energies agreed within 0.13 meV per atom in nine of ten, but about one magnetic run in fifty ended in another state."}, "notes": ["A learned potential took the relaxation's first steps, and DFT finished it. No distortion of lower symmetry was looked for, except any that an order of spins or orbitals brings, so the crystal may be unstable against one.", "The hull is built from a list of measured and predicted phases of these elements, in the same method. Most of those were relaxed by a learned potential and then loosely by DFT, which in a few left the potential's cell as it was.", "A label such as Ba1 counts that element's sites, in the structure's order.", "The formation energy is relative to bcc Ba, black P (measured enthalpies usually start from red P or else from white P, which lies higher) and O₂ molecules.", "The gap in r²SCAN is typically 20 to 30% too narrow, by our tests."], "structure": {"cell": {"a": 7.592, "b": 8.655, "c": 10.611, "alpha": 108.08, "beta": 104.58, "gamma": 102.47}, "sites": [["Ba", "1a", 0, 0, 0], ["Ba", "1f", 0.5, 0, 0.5], ["Ba", "2i", 0.1327, 0.221, 0.7287], ["Ba", "2i", 0.3492, 0.7695, 0.7707], ["P", "2i", 0.1626, 0.5413, 0.366], ["P", "2i", 0.1741, 0.2047, 0.3641], ["P", "2i", 0.3418, 0.8191, 0.1453], ["P", "2i", 0.3481, 0.4802, 0.1355], ["O", "2i", 0.0314, 0.8847, 0.7408], ["O", "2i", 0.0383, 0.5155, 0.7338], ["O", "2i", 0.1925, 0.4091, 0.439], ["O", "2i", 0.2021, 0.8363, 0.224], ["O", "2i", 0.2051, 0.1439, 0.4851], ["O", "2i", 0.2153, 0.3074, 0.0318], ["O", "2i", 0.2303, 0.715, 0.483], ["O", "2i", 0.3011, 0.6136, 0.0688], ["O", "2i", 0.3112, 0.5418, 0.283], ["O", "2i", 0.3114, 0.8841, 0.0267], ["O", "2i", 0.3245, 0.2027, 0.2947], ["O", "2i", 0.4421, 0.4983, 0.8221], ["O", "2i", 0.4489, 0.1035, 0.7558]], "relaxed_in": "r²SCAN", "before_relaxation": {"source": "a measured one from the Crystallography Open Database", "space_group": "P-1", "cell": {"a": 7.557, "b": 8.618, "c": 10.582, "alpha": 108.26, "beta": 104.5, "gamma": 102.37}, "sites": [["Ba", "1a", 0, 0, 0], ["Ba", "1f", 0.5, 0, 0.5], ["Ba", "2i", 0.1355, 0.2222, 0.7297], ["Ba", "2i", 0.3509, 0.7706, 0.7697], ["P", "2i", 0.1611, 0.5389, 0.3663], ["P", "2i", 0.1733, 0.2027, 0.3644], ["P", "2i", 0.339, 0.8148, 0.143], ["P", "2i", 0.3469, 0.4765, 0.1352], ["O", "2i", 0.0322, 0.8853, 0.7411], ["O", "2i", 0.0412, 0.5152, 0.7279], ["O", "2i", 0.1931, 0.4077, 0.4392], ["O", "2i", 0.197, 0.8309, 0.2196], ["O", "2i", 0.2021, 0.141, 0.4845], ["O", "2i", 0.2222, 0.3026, 0.0294], ["O", "2i", 0.2348, 0.7145, 0.482], ["O", "2i", 0.3026, 0.6085, 0.0675], ["O", "2i", 0.3044, 0.5368, 0.2796], ["O", "2i", 0.3093, 0.8794, 0.0241], ["O", "2i", 0.3231, 0.1978, 0.2953], ["O", "2i", 0.4428, 0.4979, 0.816], ["O", "2i", 0.4526, 0.1049, 0.7563]]}}, "values": {"formation_energy_eV_per_atom": -2.891, "energy_above_hull_meV_per_atom": 1, "cohesive_energy_eV_per_atom": 5.72, "band_gap_eV": 6.02, "gap_is_direct": true, "least_direct_gap_eV": 6.02, "density_g_per_cm3": 4.06, "volume_Å3_per_atom": 15.2, "magnetic_order": "none", "dimensions_of_bonding": 3, "is_polar": false, "nearest_neighbours_Å": {"P–O": 1.49, "Ba–O": 2.67}, "neighbours": {"Ba1": "8 O (6 at 2.67 to 2.75 and 2 at 3.13 Å) [2 more O at 3.35 Å]", "Ba2 and Ba4": "8 O at 2.70 to 3.18 Å [more O from 3.39 Å]", "Ba3": "9 O (7 at 2.68 to 2.93 and 2 at 3.29 to 3.36 Å) [1 more O at 3.79 Å]", "P1, P2, P3 and P4": "4 O at 1.49 to 1.66 Å", "O1 and O13": "1 P at 1.53 Å and 3 Ba at 2.71 to 2.90 Å", "O2, O4, O6 and O12": "1 P at 1.49 to 1.51 Å and 2 Ba at 2.67 to 2.93 Å", "O3, O8 and O9": "2 P at 1.59 to 1.66 Å (129 to 148° apart)", "O5, O7 and O10": "1 P at 1.50 to 1.52 Å and 3 Ba (2 at 2.69 to 2.81 and 1 at 3.18 to 3.36 Å)", "O11": "1 P at 1.51 Å and 2 Ba at 2.72 and 3.13 Å"}, "shortest_distances_of_other_pairs_Å": {"Ba–P": 3.36}, "lowest_mixture_of_other_formulas": [{"formula": "Ba2P2O7", "space_group": "Pnma", "share_of_atoms": 0.55, "formation_energy_eV_per_atom": -3.018, "structure_is_from": "the Materials Project"}, {"formula": "BaP2O6", "space_group": "P2_1/c", "share_of_atoms": 0.45, "formation_energy_eV_per_atom": -2.737, "structure_is_from": "the Materials Project"}], "energy_above_that_mixture_meV_per_atom": 1}, "measured": ["Measured at an unlisted temperature: a = 7.557 Å, b = 8.618 Å, c = 10.582 Å, α = 108.26°, β = 104.50° and γ = 102.37° (Bennazha et al., Acta Crystallographica C, 2002; COD 2012601). The relaxed volume is 1.2% larger. In the measured cell, the relaxed fractional coordinates put every atom within 0.08 Å of its measured place.", "Measured on Ba3P4O13 (phase not stated): density 4.1 g/cm³ (Eu-doped).", "Measured: volume 15.02 Å³/atom (293 K, diffraction)."], "notes_on_the_results": {"notes": ["Through its 8 to 9 O, each Ba shares faces with 0 to 2 Ba, edges with 4 to 6 Ba and 1 to 2 P, and corners with 0 to 1 Ba and 4 to 6 P. Through its 4 O, P1 shares an edge with 1 Ba, and corners with 3 Ba and 2 P (P–O–P 129 to 148°). Through their 4 O, P2 and P3 each share edges with 2 Ba, and corners with 4 Ba and 1 P (P–O–P 129 to 130°). Through its 4 O, P4 shares corners with 4 Ba and 2 P (P–O–P 130 to 148°).", "Another structure of this formula, one from the Materials Project in space group P1, lies 1 meV per atom above the crystal, which counts as a tie, and has nearly the same volume.", "The relaxed crystal is itself among the listed phases, one from the Materials Project, and the Materials Project or the COD lists a sample in its space group.", "No moments survive from a start with parallel spins.", "The band gap is direct, at Γ."]}, "run_times": {"relaxation_and_ground_state": ["The learned potential PET-MAD, first guess at the structure, which DFT may not use (40 atoms): 21 s on 4 vCPUs (AMD EPYC).", "r²SCAN single point, 2 runs (40 atoms): 15 s (18 k-points, spin-polarised) and 23 s (80 k-points) on 16 vCPUs (AMD EPYC).", "r²SCAN relaxation (40 atoms, 18 k-points, 9 steps): 22 s on 16 vCPUs (AMD EPYC).", "r²SCAN single point with band energies, 2 runs (40 atoms, 18 k-points): 8 s (bands at 8 k-points) and 26 s (bands at 76 k-points) on 16 vCPUs (AMD EPYC).", "Together these used 26 vCPU-minutes."]}}